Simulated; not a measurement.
{"formula": "In2VBr4", "space_group": "Pbam", "property": "effective masses", "method": {"name": "r²SCAN+U+rVV10 without spin–orbit coupling or phonons, as the bare bands' conductivity masses, averaged over each edge's carriers at 300 K", "program": "The DFT code and BoltzTraP2 26.3.1", "known_error": "We have no test on magnets, whose masses depend strongly on the functional and the U."}, "notes": ["A carrier's mass is the harmonic mean over directions.", "The distance to the next band is the least at one k-point, among the states within 0.1 eV of the edge.", "A density-of-states mass is that of one band with both spins which would hold as many carriers.", "Spin–orbit coupling on its heavy atoms can change the masses markedly.", "The moments are held in their order, which a real crystal may have lost at 300 K. Another order, even of nearly the same energy, can halve or double a heavy mass.", "These masses can depend strongly on the U, and with the same U two codes differed by a quarter in one of our tests. Real carriers in such a crystal may hop as small polarons, which are left out.", "Coordinates of k are in the reciprocal axes of the conventional cell.", "The remaining notes are on the crystal's structure and ground state.", "In our tests on five chlorides and bromides, the gap in r²SCAN with a U was up to 1.5 eV too narrow.", "r²SCAN+U+rVV10 can choose the wrong magnetic order, or give one to a crystal that really has none."], "caution": "The crystal's structure or ground state is in some doubt; see the notes after the results.", "structure": {"cell": {"a": 8.9, "b": 11.84, "c": 3.951}, "sites": [["In", "4g", 0.0792, 0.3337, 0], ["V", "2b", 0, 0, 0.5], ["Br", "4g", 0.1734, 0.0775, 0], ["Br", "4h", 0.1441, 0.8064, 0.5]], "relaxed_in": "r²SCAN+U+rVV10 (U = 1 eV on V)", "starting_structure": "a calculated one from the Alexandria database"}, "values": {"electron_mass_mₑ": 0.44, "electron_masses_by_direction_mₑ": {"along c": 0.22, "along a": 0.64, "along b": 1.6}, "electron_density_of_states_mass_mₑ": 0.4, "effective_density_of_conduction_states_at_300_K_per_cm3": 6.3e+18, "conduction_bottom_at": "zone-boundary point k = (0, 0, 0.5)", "distance_to_the_next_conduction_band_of_its_spin_eV": 0.15, "distance_to_the_conduction_bottom_of_the_other_spin_eV": 0.07, "hole_mass_mₑ": 0.75, "hole_masses_by_direction_mₑ": {"along b": 0.59, "along c": 0.77, "along a": 0.98}, "hole_density_of_states_mass_mₑ": 0.43, "effective_density_of_valence_states_at_300_K_per_cm3": 7.1e+18, "valence_top_at": "zone-boundary point k = (0, 0, 0.5)", "distance_to_the_next_valence_band_of_its_spin_eV": 0.06, "distance_to_the_valence_top_of_the_other_spin_eV": 0.6}, "ground_state": {"method": "r²SCAN+U+rVV10", "program": "dft", "energy_above_hull_meV_per_atom": 23, "magnetic_order": "ferromagnetic", "kind_of_order_is_decided_in_this_method": false}, "notes_on_the_results": {"notes": ["The remaining notes are on the crystal's structure and ground state.", "The magnetic order is undecided, since the lowest states are too close to rank with confidence.", "The gap depends on the order: in r²SCAN+U+rVV10 and on the same k-points, another state, with opposed spins and no net moment, has a gap that is 0.16 eV wider."]}, "run_times": {"this_property": ["r²SCAN+U+rVV10 single point with band energies, 6 runs (14 atoms, 112 k-points, spin-polarised): from 35 s (bands at 36 k-points) to 3.0 min (bands at 320 k-points) on 16 vCPUs, summing to 7.7 min.", "BoltzTraP2, band interpolation and Boltzmann transport (14 atoms, 6 bands, 698 irreducible k-points): 11 s on 4 vCPUs (Intel Xeon).", "Together these used 2.1 vCPU-hours."]}}